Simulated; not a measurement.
{"formula": "Li2ZnSnF6", "space_group": "R3", "property": "band gap", "method": {"name": "HSE06, without phonons or spin–orbit coupling, but for the values that name the coupling", "program": "dft"}, "notes": ["HSE06's band edges were sought on its k-mesh, at points where the ground state's bands lie at or near their edges, and where its own levels pointed to a narrower gap. So a place that symmetry doesn't fix is usually taken from those bands, and is only rough.", "The change that spin–orbit coupling makes to the gap is from HSE06 made self-consistent with it.", "Coordinates of k are in the reciprocal axes of the conventional cell."], "structure": {"cell": {"a": 5.327, "c": 14.014}, "sites": [["Li", "3a", 0, 0, 0], ["Li", "3a", 0, 0, 0.4989], ["Zn", "3a", 0, 0, 0.7048], ["Sn", "3a", 0, 0, 0.2233], ["F", "9b", 0.0033, 0.3143, 0.1017], ["F", "9b", 0.0181, 0.578, 0.2693]], "relaxed_in": "r²SCAN", "starting_structure": "a calculated one from the Alexandria database"}, "values": {"band_gap_eV": 4.57, "gap_type": "indirect", "valence_top_at": "near k = (0.25, 0.25, 1.5)", "conduction_bottom_at": "zone-boundary point k = (0, 0, 1.5)", "least_direct_gap_eV": 5.01, "least_direct_gap_at": "zone-boundary point k = (0, 0, 1.5)", "band_gap_with_spin_orbit_eV": 4.54, "least_direct_gap_with_spin_orbit_eV": 4.99}, "ground_state": {"method": "r²SCAN", "program": "dft", "energy_above_hull_meV_per_atom": 77, "band_gap_eV": 3.71, "band_gap_with_spin_orbit_eV": 3.69, "magnetic_order": "none"}, "notes_on_the_results": {"on_the_method": {"known_error": "In our tests on ten ionic halides to which it gave 4 to 6 eV, HSE06 was 1.1 to 2.6 eV narrower than the measured band gap."}}, "run_times": {"this_property": ["HSE06 single point with band energies, 2 runs (10 atoms, bands at 1 k-point): 7 s (50 k-points) and 10 s (4×4×4 k-mesh) on 16 vCPUs (Intel Xeon).", "HSE06+SOC single point with band energies (10 atoms, 50 k-points, bands at 1 k-point): 52 s on 16 vCPUs (Intel Xeon).", "Together these used 18 vCPU-minutes."]}}